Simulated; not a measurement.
{"formula": "MgBeS2", "space_group": "I-42d", "property": "self-trapping of a carrier as a small polaron", "of": {"carrier": "electron"}, "method": {"name": "r²SCAN supercell at one k-point, searched from several distortions in PBEsol, with the carrier's self-interaction avoided by taking its energy from an orbital of the distorted, neutral cell and its forces from a run with a twentieth of it", "program": "VASP 6.6.1, with our DFT code for the permittivities", "known_error": "In 34 cases in oxides and halides, of which only three were free holes, it agreed with measurement on whether a carrier traps itself."}, "notes": ["A starting distortion around a single atom was calculated for Be and Mg, and for no other element.", "The remaining notes are on the crystal's structure and ground state.", "The gap in r²SCAN is typically 20 to 30% too narrow, by our tests."], "structure": {"cell": {"a": 5.361, "c": 10.105}, "sites": [["Mg", "4a", 0, 0, 0], ["Be", "4b", 0, 0, 0.5], ["S", "8d", 0.2986, 0.25, 0.125]], "relaxed_in": "r²SCAN", "starting_structure": "a calculated one from the Alexandria database"}, "values": {"trapping_energy_eV": 0.0}, "ground_state": {"method": "r²SCAN", "program": "our DFT code", "energy_above_hull_meV_per_atom": 63, "magnetic_order": "none"}, "notes_on_the_results": {"notes": ["The supercell has 48 atoms, and its images lie 9.9 Å apart. In that cell, at one mean-value k-point, away from Γ, VASP relaxed three starting distortions with PBEsol, in which none bound the electron, and then the likeliest of them with r²SCAN. In r²SCAN, at that k-point, the undistorted cell's lowest empty orbital is 38% on Be, 31% on Mg and 31% on S, counting only what lies within spheres about the atoms, which would miss much of it if it is s-like.", "No self-trapped electron was found. From the likeliest starting structure it spread too far to count as localised in both functionals, even when the forces that it exerts on the atoms were artificially increased. So the trapping energy is given as 0. A large polaron, wider than the cell, isn't ruled out."]}, "run_times": {"this_property": ["Our DFT code, r²SCAN single point (8 atoms, 75 k-points): 3 s on 4 vCPUs (Intel Xeon 6975P-C).", "Our DFT code, r²SCAN DFPT Γ-point phonons, permittivity and Born charges with their ground state (8 atoms, 75 k-points, further k-points of its own for the field's response): 24 s on 4 vCPUs (AMD EPYC)."]}}